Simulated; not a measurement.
{"subject": "Diffusion of one Mo adatom on Au(100)", "series": ["Adatoms on Au(100), in which the adatom changes", "Mo adatoms on metals' fcc (100) faces, in which the substrate's metal changes"], "substrate": "The cell has Au₈₀ and one adatom, in 11.60 × 11.60 Å at 90°, and is 23.7 Å high. It was cut from the fcc crystal (a = 4.101 Å in r²SCAN+rVV10), with close-packed rows along x, and its lowest 32 atoms are held. The clean slab was relaxed in each semilocal method, also from one random shake, which found nothing lower by over 0.02 eV. No other reconstruction was tried, whatever the real face does.", "method": {"r²SCAN+rVV10": "Plane-wave PAW in the DFT code, with a cutoff of 450 eV (the middle of a smooth one), 3 × 3 k-points centred on Γ, Gaussian smearing of 0.15 eV extrapolated to zero, and a dipole correction. Spin is collinear, with a free moment. Each site and saddle is converged to 0.03 eV/Å on DFT's own forces, and each saddle's DFT curvature along its path is negative or nearly zero, unless a doubt says otherwise. Forces had an SCF tolerance of 1e-6 eV an atom, which is looser than the default. Each energy had the default, and the program's search for lower electronic states.", "PBEsol": "Converged in the same way at its own lattice constant (-0.4%), with a cutoff of 420 eV. Its points began at r²SCAN+rVV10's, and it had no search of its own for other sites or paths.", "RPBE": "Converged in the same way at its own lattice constant (+2.4%), with a cutoff of 420 eV. Its points began at r²SCAN+rVV10's, and it had no search of its own for other sites or paths.", "search": "The learned potential PET-MAD-S v1.6.0 and then PET-OMat-S v1.0.0, corrected to this case's 17 r²SCAN+rVV10 points, proposed the structures. From 5 unlike places it found 1 site and traced 1 path between sites, and 2 exchanges with one surface atom, of which DFT followed the lowest if it came within about 0.6 eV of the hops. Every energy here is DFT's, but which sites a saddle joins, and the stability of each point in other directions, rest on that corrected potential.", "left_out": "The energies have no zero-point or thermal part, and no spin–orbit coupling. The cell is neutral, and the surface has no defects but those named."}, "known_errors": ["Against 87 measured barriers on flat faces, mostly of metals, r²SCAN+rVV10's median error is 26% (0.08 eV), more often too high than too low, which misses our mark of 20%. Between cases that share an adatom or a substrate and differ by over 0.1 eV, it has the right order in 169 of 186 pairs, with a mean error of 47% of the mean difference. The measurements have errors too, and those of different laboratories sometimes differ severalfold. On the 67 that all three have, the median errors are 25% in r²SCAN+rVV10, 26% in PBEsol and 19% in RPBE.", "Against 26 measured adsorption energies of metal atoms, nearly all on metals, r²SCAN+rVV10's median error is 26% (0.53 eV; always guessing the measured median gives 15%), and it binds too strongly in 21. That misses our mark of 10%.", "A harder search from other starts, begun on another potential, was made for 24 random cases of this sort. It changed none of 31 barriers by over 0.03 eV, and 2 more had a value in only one of the searches. Rearranged structures are only met by chance, and it met one over 0.1 eV below the usual search's lowest in 1 of those cases. In one its lowest site was 1.6 eV (20%) higher.", "In 15 random cases on flat metals, two more layers with a finer k-mesh and more vacuum changed barriers by a mean of 0.01 eV (2% of their mean size) and at most 0.03 eV, and adsorption energies by a mean of 0.04 eV (1% or less of their mean size) and at most 0.14 eV. In 1 case the larger cell gave no barrier. In one more the two cells' lowest sites were unlike structures, 2.8 eV apart.", "In 11 random cases on flat metals, a wider cell changed barriers by a mean of 0.01 eV (3% of their mean size) and at most 0.07 eV, and adsorption energies by a mean of 0.04 eV (1% of their mean size) and at most 0.11 eV. In one more the two cells' lowest sites were unlike structures, 1.1 eV apart."], "meanings": "An adsorption energy is from the clean slab and the free atom, and is negative where the atom binds. A barrier for hopping is the highest saddle on the lowest route that was found from the adatom's lowest site to a copy of it, less that site's energy. A structure counts as rearranged, and not as a site, if an atom of the slab has left its place, or if the adatom lies over 2 Å below where it would touch the slab from above (by covalent radii). In an exchange the adatom takes a surface atom's place, and that atom becomes the adatom. Its barrier also counts from the lowest site.", "doubts": ["Some of these results are doubtful; see the notes after them."], "energies_eV": {"barrier for hopping, in the easiest direction": {"r²SCAN+rVV10": 0.752, "PBEsol": 1.024, "RPBE": 0.756}, "barrier for exchange with a surface atom": {"r²SCAN+rVV10": 0.228, "PBEsol": 0.126, "RPBE": 0.072}, "adsorption energy": {"r²SCAN+rVV10": -3.081, "PBEsol": -3.653, "RPBE": -2.562}, "adsorption energy in the rearranged structure": {"r²SCAN+rVV10": -3.845}}, "agreement_between_methods": ["The barrier for hopping spans 0.272 eV among these 3 methods, or 32% of their mean size.", "The adsorption energy spans 1.091 eV among these 3 methods, or 35% of their mean size.", "Of the easiest hop and exchange, exchange is lower in r²SCAN+rVV10, PBEsol and RPBE.", "They agree on the sign of each energy that more than one of them gives."], "rates_per_second": {"about": "At 25, 100, 250 and 400 °C, for crossing one copy of that saddle from the site that its barrier counts from, by transition-state theory with no tunnelling or recrossing. Every method takes r²SCAN+rVV10's prefactors, which treat the adatom alone, on a held slab, as a quantum harmonic oscillator. The prefactors haven't been checked against measurements, and an error of 0.1 eV in a barrier changes a rate 49-fold at 25 °C and 5.6-fold at 400 °C.", "hopping, in the easiest direction": {"prefactor": "3.4e12, 3.4e12, 3.3e12, 3.3e12 (from vibrations of 3.5, 3.5 and 3.7 THz at the site, and 3.3 and 4.1 THz across the saddle)", "r²SCAN+rVV10": "6.6e-1, 2.3e2, 1.9e5, 7.8e6", "PBEsol": "1.7e-5, 5.0e-2, 4.6e2, 7.2e4", "RPBE": "5.6e-1, 2.1e2, 1.7e5, 7.3e6", "fastest_over_slowest": "4.0e4, 4.7e3, 4.2e2, 1.1e2"}, "exchange with a surface atom": {"prefactor": "3.4e12, 3.4e12, 3.3e12, 3.3e12 (assumed to be that for hopping in the easiest direction, so these rates may be tenfold off or more)", "note": "The barrier is under 3 kT from 25 °C in RPBE, and from 250 °C in PBEsol. The motion is then no longer by separate hops, and the rate is only a scale.", "r²SCAN+rVV10": "4.7e8, 2.8e9, 2.1e10, 6.6e10", "PBEsol": "2.5e10, 6.7e10, 2.0e11, 3.8e11", "RPBE": "2.0e11, 3.6e11, 6.8e11, 9.7e11", "fastest_over_slowest": "4.3e2, 1.3e2, 32, 15"}}, "routes_in_r²SCAN+rVV10": {"barrier for hopping, in the easiest direction": "Routes of this height span the whole plane. On the corrected potential one of them has 1 move, of 2.9 Å, and advances by (0.0, 2.9) Å.", "barrier for exchange with a surface atom": "On the corrected potential the Au atom that is pushed out ends 4.1 Å from where the adatom was."}, "sites_and_saddles_in_r²SCAN+rVV10": {"lowest site": {"place": "a fourfold hollow", "nearest_neighbours_A": "1 Au at 2.71, 3 Au at 2.72", "height_over_the_clean_slab's_outermost_atom_A": 1.64, "most_displaced_atom_of_the_slab": "Au, by 0.15 Å", "adatom's_Bader_charge_e": 0.78, "adatom's_Hirshfeld_moment_muB": 3.77, "cell's_moment_muB": 4.38, "change_in_the_work_function_eV": -0.49, "atoms_around_the_adatom_A": "Mo 0.00 0.00 0.00; Au 1.55 -1.55 -1.60; Au 1.55 1.55 -1.60; Au -1.55 1.55 -1.60; Au -1.56 -1.55 -1.60; Au 0.00 0.00 -3.60"}, "saddle of the hop": {"energy_over_the_lowest_site_eV": 0.752, "place": "a bridge", "nearest_neighbours_A": "2 Au at 2.64", "height_over_the_clean_slab's_outermost_atom_A": 2.02, "most_displaced_atom_of_the_slab": "Au, by 0.21 Å", "adatom's_Bader_charge_e": 0.66, "adatom's_Hirshfeld_moment_muB": 4.33, "cell's_moment_muB": 4.84, "change_in_the_work_function_eV": -0.64, "adatom's_rough_share_of_the_motion_along_the_path": 0.92, "atoms_around_the_adatom_A": "Mo 0.00 0.00 0.00; Au -1.66 0.00 -2.05; Au 1.66 0.00 -2.06; Au 1.44 -2.86 -1.97; Au 1.44 2.86 -1.97; Au -1.44 2.86 -1.97; Au -1.44 -2.87 -1.97"}, "saddle of the exchange": {"energy_over_the_lowest_site_eV": 0.228, "nearest_neighbours_A": "1 Au at 2.62, 2 Au at 2.64, 1 Au at 2.80, 1 Au at 3.08", "height_over_the_clean_slab's_outermost_atom_A": 1.24, "most_displaced_atom_of_the_slab": "Au, by 1.07 Å, with its neighbours 1 Mo at 2.62, 2 Au at 2.65, 1 Au at 2.83 Å", "adatom's_Bader_charge_e": 0.86, "adatom's_Hirshfeld_moment_muB": 3.4, "cell's_moment_muB": 3.96, "change_in_the_work_function_eV": -0.25, "adatom's_rough_share_of_the_motion_along_the_path": 0.25, "atoms_around_the_adatom_A": "Mo 0.00 0.00 0.00; Au -1.79 -1.79 -0.68; Au 1.92 -1.33 -1.23; Au -1.33 1.92 -1.23; Au 1.79 1.79 -1.19; Au 0.23 0.23 -3.06; Au -2.60 0.28 -3.19; Au 0.28 -2.60 -3.19"}, "end of the exchange": {"nearest_neighbours_A": "1 Au at 2.68, 1 Au at 2.85, 2 Au at 2.86, 2 Au at 2.87, 1 Au at 2.88, 2 Au at 3.01", "height_over_the_clean_slab's_outermost_atom_A": -0.0, "most_displaced_atom_of_the_slab": "Au, by 2.65 Å, with its neighbours 1 Mo at 2.68, 2 Au at 2.73, 1 Au at 2.75 Å", "place": "in the place of the atom that it pushed out", "adatom's_Bader_charge_e": 1.01, "adatom's_Hirshfeld_moment_muB": 3.02, "cell's_moment_muB": 3.74, "change_in_the_work_function_eV": -0.09, "atoms_around_the_adatom_A": "Mo 0.00 0.00 0.00; Au -1.47 -1.47 1.70; Au 1.41 1.41 -2.03; Au 2.86 -0.03 0.00; Au -0.03 2.86 0.00; Au 1.40 -1.48 -2.02; Au -1.48 1.40 -2.02; Au -1.47 -1.47 -1.99; Au 0.09 -3.01 0.06; Au -3.01 0.09 0.06; Au 2.86 2.86 0.00; Au -0.03 -0.03 -4.09; Au -2.92 2.92 0.01; Au 2.92 -2.92 0.01"}}, "clean_surface": {"work_function_eV": {"r²SCAN+rVV10": 5.12, "PBEsol": 5.16, "RPBE": 4.89}, "top_layer's_d_band_centre_from_the_Fermi_level_eV": {"r²SCAN+rVV10": {"Au": -3.55}}}, "free_atom": {"moment_muB": {"r²SCAN+rVV10": 6.0, "PBEsol": 6.0, "RPBE": 6.0}}, "notes_on_the_results": {"doubts": ["The search met a structure in which the atom has gone beneath the surface, or displaced or reacted with its atoms, and which is 0.76 eV lower in r²SCAN+rVV10. So any barriers are those of a metastable adatom. In r²SCAN+rVV10 that structure is the exchange's end.", "The methods give the adatom unlike spins at its lowest site, with 3.8 μB in r²SCAN+rVV10, 2.6 μB in PBEsol and 3.4 μB in RPBE."]}, "run_times": ["r²SCAN+rVV10 relaxation of a bulk metal in the DFT code (1 atoms): 8 s on 8 vCPUs (AMD EPYC).", "r²SCAN+rVV10 relaxation of a clean slab (80 atoms): 464 s on 16 vCPUs (AMD EPYC).", "search for sites and paths on the learned potential PET-MAD-S v1.6.0 (81 atoms): 218 s on 8 vCPUs (AMD EPYC).", "r²SCAN+rVV10 single points that steer the search in the DFT code, 5 runs (81 atoms): 236 to 406 s each on 16 vCPUs (AMD EPYC, Intel Xeon).", "search for sites and paths on the learned potential PET-OMat-S v1.0.0, corrected to the DFT points so far, 3 runs (81 atoms): 80 to 194 s each on 8 vCPUs (AMD EPYC, Intel Xeon).", "r²SCAN+rVV10 points that settle a minimum, and its search for lower states, in the DFT code, 2 runs (81 atoms): 375 to 1,036 s each on 16 vCPUs (AMD EPYC, Intel Xeon).", "r²SCAN+rVV10 points that settle a saddle, and its search for lower states, in the DFT code, 2 runs (81 atoms): 815 to 840 s each on 16 vCPUs (AMD EPYC).", "r²SCAN+rVV10 single point of a clean slab, with the search for lower states, in the DFT code (80 atoms): 709 s on 16 vCPUs (Intel Xeon).", "r²SCAN+rVV10 states of a free atom in the DFT code (1 atoms): 25 s on 8 vCPUs (AMD EPYC).", "r²SCAN+rVV10 single points for the adatom's vibrations in the DFT code, 2 runs (81 atoms): 644 to 1,288 s each on 16 vCPUs (AMD EPYC, Intel Xeon).", "PBEsol relaxation of a bulk metal in the DFT code (1 atoms): 7 s on 8 vCPUs (AMD EPYC).", "PBEsol relaxation of a clean slab, 2 runs (80 atoms): 29 to 380 s each on 16 vCPUs (AMD EPYC, Intel Xeon).", "PBEsol single point of a clean slab, with the search for lower states, in the DFT code (80 atoms): 315 s on 16 vCPUs (Intel Xeon).", "PBEsol states of a free atom in the DFT code (1 atoms): 10 s on 8 vCPUs (AMD EPYC).", "PBEsol points that settle a minimum, and its search for lower states, in the DFT code (81 atoms): 457 s on 16 vCPUs (AMD EPYC).", "PBEsol points that settle a saddle, and its search for lower states, in the DFT code, 2 runs (81 atoms): 369 to 646 s each on 16 vCPUs (AMD EPYC, Intel Xeon).", "RPBE relaxation of a bulk metal in the DFT code (1 atoms): 7 s on 8 vCPUs (AMD EPYC).", "RPBE relaxation of a clean slab, 2 runs (80 atoms): 28 to 1,158 s each on 16 vCPUs (AMD EPYC, Intel Xeon).", "RPBE single point of a clean slab, with the search for lower states, in the DFT code (80 atoms): 595 s on 16 vCPUs (Intel Xeon).", "RPBE states of a free atom in the DFT code (1 atoms): 9 s on 8 vCPUs (AMD EPYC).", "RPBE points that settle a minimum, and its search for lower states, in the DFT code (81 atoms): 364 s on 16 vCPUs (AMD EPYC).", "RPBE points that settle a saddle, and its search for lower states, in the DFT code, 2 runs (81 atoms): 513 to 803 s each on 16 vCPUs (AMD EPYC)."]}